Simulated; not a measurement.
{"material": "amorphous Ga₀.₉Si₀.₁O₁.₅₅ on monolayer MoTe₂", "family": "amorphous insulators on monolayer channels", "design": {"channel": "MoTe2", "host": "Ga", "guest": "Si", "share": 0.1, "nitrogen": 0}, "what": "one periodic stack of amorphous Ga₀.₉Si₀.₁O₁.₅₅ and monolayer MoTe₂, with two interfaces", "formula": "Ga60Mo12H8O108Si7Te24", "method": "A stack is periodic, with one perfect trigonal prismatic sheet of 12 formula units between the two faces of a film of the insulator. The film was melted and quenched alone by the learned potential PET-MAD, with every mass set to 25 u, and four hydrogens on each face, which extra anions balance (two H₂O in an oxide). Restraints kept it within 21 Å, the anions apart, and each hydrogen on an anion near its face. That potential, with D3's dispersion, laid the sheet on the film and set the stack's height. Then r²SCAN+rVV10 relaxed its atoms for up to about eight steps at Γ, and r²SCAN at one other k-point lined up the sheet and the film's middle by the potentials at their atoms. The insulator's edges are medians over 6 cells of the glass alone, which PET-MAD quenched and r²SCAN relaxed. They are from PBE0 with 1/ε∞ of exact exchange, in one snapshot of PET-MAD's zero-point and 300 K vibrations. The sheet is cut from the 2H crystal, as r²SCAN+rVV10 relaxes that. Its edges are the free sheet's in HSE06, each moved as spin–orbit coupling moves r²SCAN's. The code is our DFT code, but for the crystal, the spin–orbit shifts and the glass's ε∞, which are VASP's.", "check_against_measurements": {"summary": "This method failed its check, against 20 barriers for holes by photoemission on MoS₂ and WS₂ of one or more layers. A change of insulator was 1.31 eV off (root mean square), where 0.5 was allowed and predicting no change gives 1.28. The values were 1.0 eV off, and the worst, one each of TiO₂ and ZnO, 2.5 eV. Three changes of channel on silica were 0.95 eV off, against 0.57. Six conduction edges by internal photoemission were from 0.4 eV too low to 1.4 eV too high. These figures are from before hydrogen was tethered to the anions in the melt. The channel's gap, which the barrier for electrons subtracts, is unchecked, as are the density, the permittivity and the bonds.", "properties": {}}, "caveats": ["The barriers rest on the dipoles of the film's faces, which the potential and the assumed amount of hydrogen set, and the standard errors leave that out. The potential feels no long-range field, and nothing keeps a film unpolarised. So a stack's barriers are for the film's middle, between faces whose own can differ by 2 eV. An insulator that is grown on a sheet may meet it quite differently, and its screening of the sheet's gap isn't included.", "A stack has a gap if r²SCAN gives it over 0.3 eV at its one k-point. The others are averaged in, and the mean is unsound if they are the majority.", "By our own rule, a cell is partly crystallised if its cations' strongest Bragg peak is over half a perfect crystal's. Glassy ones have 0.15 to 0.4 of it, and some lie between.", "The hybrid's gaps of these glasses can miss those of real films by about 2 eV either way. Silica's is 9.9 eV against a measured 8.9 (Afanas'ev and Stesmans, 2000).", "The quick quench leaves defects in some films, such as molecules of water, or silicon with under four anions."], "this_stack": {"electron_barrier_ev": -0.192, "hole_barrier_ev": 3.983, "r2scan_gap_at_one_k_point_ev": 1.001}, "mean_of_all_stacks": {"electron_barrier_ev": -0.039, "hole_barrier_ev": 3.83, "percent_with_a_gap": 93.75}, "partly_crystallised": false, "strongest_bragg_peak_of_the_cations": 0.152, "closest_pair_across_without_hydrogen": {"atoms": "Te–O", "angstrom": 3.0}, "hydrogens_on_no_anion": 0, "oxygens_with_two_or_more_hydrogens": 1, "silicons_with_under_four_anions": 0, "quench_ps": 15.3, "structure_from_learned_potential": {"lattice_angstrom": [[12.271, 0.0, 0.0], [-6.135, 10.627, 0.0], [0.0, 0.0, 26.396]], "sites_fractional": [["Mo", 0.1888, 0.7007, 0.0688], ["Te", 0.8552, 0.3671, 0.9995], ["Te", 0.8548, 0.3663, 0.1365], ["Mo", 0.3539, 0.033, 0.067], ["Te", 0.0214, 0.6986, 0.0004], ["Te", 0.0208, 0.7006, 0.1362], ["Mo", 0.1889, 0.2008, 0.0675], ["Te", 0.8548, 0.8661, 0.9995], ["Te", 0.8555, 0.867, 0.1365], ["Mo", 0.3563, 0.5374, 0.0691], ["Te", 0.0217, 0.2008, 0.9999], ["Te", 0.0224, 0.1995, 0.1356], ["Mo", 0.5222, 0.8674, 0.0684], ["Te", 0.1888, 0.5345, 0.0004], ["Te", 0.188, 0.5336, 0.1371], ["Mo", 0.5233, 0.3701, 0.067], ["Te", 0.1885, 0.0344, 0.9992], ["Te", 0.1885, 0.0338, 0.1353], ["Mo", 0.6889, 0.7005, 0.0682], ["Te", 0.3558, 0.3722, 0.0011], ["Te", 0.3565, 0.3687, 0.1348], ["Mo", 0.855, 0.0329, 0.0678], ["Te", 0.5219, 0.7011, 0.0003], ["Te", 0.5236, 0.7017, 0.1373], ["Mo", 0.6899, 0.2007, 0.0675], ["Te", 0.355, 0.8661, 0.9999], ["Te", 0.3554, 0.8686, 0.1361], ["Mo", 0.8541, 0.5326, 0.0682], ["Te", 0.5223, 0.2011, 0.9994], ["Te", 0.5217, 0.2017, 0.1334], ["Mo", 0.0217, 0.8671, 0.0677], ["Te", 0.6895, 0.5345, 0.9992], ["Te", 0.6884, 0.5343, 0.1363], ["Mo", 0.0215, 0.3673, 0.0683], ["Te", 0.6882, 0.0329, 0.9998], ["Te", 0.6896, 0.0339, 0.1364], ["Ga", 0.8948, 0.6755, 0.5049], ["O", 0.535, 0.1267, 0.6414], ["Ga", 0.0181, 0.6783, 0.6652], ["O", 0.7442, 0.4377, 0.607], ["Ga", 0.4092, 0.0088, 0.7527], ["O", 0.6601, 0.299, 0.8748], ["Ga", 0.718, 0.5442, 0.6532], ["O", 0.753, 0.8864, 0.4521], ["O", 0.679, 0.3357, 0.4128], ["O", 0.4101, 0.3052, 0.7948], ["O", 0.6813, 0.9672, 0.7625], ["O", 0.5565, 0.897, 0.4964], ["O", 0.2589, 0.4336, 0.2986], ["O", 0.6476, 0.1039, 0.5541], ["O", 0.7568, 0.1765, 0.4618], ["O", 0.7893, 0.1887, 0.8073], ["Ga", 0.1591, 0.5507, 0.6434], ["Ga", 0.2638, 0.1784, 0.7647], ["Ga", 0.0141, 0.1076, 0.7224], ["O", 0.9366, 0.3692, 0.4216], ["O", 0.4698, 0.4941, 0.5727], ["O", 0.5987, 0.4705, 0.34], ["O", 0.5171, 0.7206, 0.4309], ["O", 0.8444, 0.2346, 0.6223], ["O", 0.9129, 0.0435, 0.7832], ["Ga", 0.6698, 0.2343, 0.8143], ["O", 0.3626, 0.4188, 0.4852], ["O", 0.35, 0.6239, 0.5131], ["O", 0.7039, 0.407, 0.7847], ["Ga", 0.8546, 0.867, 0.7774], ["O", 0.9684, 0.7686, 0.4413], ["O", 0.8596, 0.3737, 0.5279], ["O", 0.8547, 0.5961, 0.363], ["Ga", 0.8377, 0.4654, 0.7399], ["Ga", 0.1247, 0.0409, 0.331], ["O", 0.9312, 0.2315, 0.2717], ["O", 0.2531, 0.9351, 0.4041], ["Ga", 0.0401, 0.9425, 0.4827], ["Ga", 0.2295, 0.3888, 0.7043], ["Ga", 0.4998, 0.5717, 0.7025], ["Ga", 0.3443, 0.6501, 0.4464], ["O", 0.3147, 0.9558, 0.6924], ["O", 0.6164, 0.7265, 0.5229], ["Si", 0.616, 0.8154, 0.4752], ["Ga", 0.443, 0.3757, 0.6207], ["Ga", 0.2473, 0.7909, 0.3756], ["Ga", 0.9278, 0.3293, 0.6853], ["Ga", 0.1196, 0.8858, 0.7516], ["O", 0.436, 0.848, 0.619], ["O", 0.3842, 0.2786, 0.2905], ["O", 0.3205, 0.7824, 0.4358], ["Ga", 0.5749, 0.0084, 0.6136], ["O", 0.0975, 0.7353, 0.7272], ["O", 0.1784, 0.7322, 0.6286], ["O", 0.2077, 0.2127, 0.2168], ["O", 0.2314, 0.6067, 0.8089], ["O", 0.2367, 0.5332, 0.4001], ["O", 0.7476, 0.3777, 0.2965], ["O", 0.0778, 0.6484, 0.3957], ["O", 0.0475, 0.2648, 0.3782], ["O", 0.1722, 0.0864, 0.8183], ["Si", 0.4117, 0.3199, 0.4781], ["Ga", 0.8606, 0.0863, 0.6237], ["O", 0.5453, 0.7407, 0.702], ["O", 0.1007, 0.3858, 0.6697], ["Ga", 0.3099, 0.5844, 0.3332], ["O", 0.0698, 0.1411, 0.2977], ["Ga", 0.7551, 0.5363, 0.307], ["O", 0.9974, 0.7944, 0.6279], ["Ga", 0.8656, 0.1949, 0.3992], ["Si", 0.3914, 0.1525, 0.2976], ["Ga", 0.81, 0.3669, 0.4586], ["O", 0.9743, 0.8208, 0.7925], ["O", 0.296, 0.724, 0.3256], ["O", 0.0197, 0.6167, 0.816], ["Ga", 0.5821, 0.5426, 0.5148], ["O", 0.3698, 0.1885, 0.7114], ["O", 0.3691, 0.215, 0.6011], ["Ga", 0.6924, 0.817, 0.664], ["O", 0.3386, 0.2563, 0.9018], ["O", 0.5807, 0.5298, 0.7511], ["O", 0.8375, 0.0465, 0.3648], ["O", 0.8346, 0.6011, 0.8819], ["O", 0.7689, 0.3177, 0.7005], ["O", 0.7375, 0.7722, 0.822], ["O", 0.4843, 0.6878, 0.8068], ["O", 0.8073, 0.6647, 0.264], ["O", 0.923, 0.1438, 0.5532], ["O", 0.0363, 0.4424, 0.3204], ["O", 0.2789, 0.8138, 0.5351], ["O", 0.2425, 0.9854, 0.6003], ["Ga", 0.6049, 0.6235, 0.81], ["O", 0.1733, 0.9283, 0.5074], ["Ga", 0.9604, 0.7177, 0.8452], ["O", 0.0959, 0.0843, 0.5396], ["Ga", 0.5359, 0.8216, 0.7597], ["O", 0.0949, 0.8502, 0.8819], ["O", 0.744, 0.6134, 0.5439], ["O", 0.5064, 0.5218, 0.2407], ["O", 0.4698, 0.1575, 0.3512], ["O", 0.4506, 0.0577, 0.4637], ["O", 0.4374, 0.3034, 0.4178], ["O", 0.0018, 0.6544, 0.5487], ["O", 0.1753, 0.3232, 0.5684], ["Si", 0.3347, 0.565, 0.8047], ["Ga", 0.8898, 0.0687, 0.2957], ["Ga", 0.1483, 0.8183, 0.5742], ["O", 0.9916, 0.0781, 0.6525], ["O", 0.5375, 0.1663, 0.7688], ["Ga", 0.2518, 0.0952, 0.551], ["O", 0.0861, 0.2529, 0.4772], ["O", 0.6941, 0.9758, 0.6427], ["O", 0.7359, 0.7736, 0.3568], ["O", 0.9683, 0.9032, 0.3407], ["Ga", 0.664, 0.2896, 0.6471], ["O", 0.9855, 0.462, 0.7399], ["O", 0.5502, 0.378, 0.5036], ["O", 0.5742, 0.5017, 0.8596], ["O", 0.8133, 0.8731, 0.6111], ["Si", 0.0756, 0.2061, 0.5346], ["O", 0.2407, 0.641, 0.7018], ["O", 0.2624, 0.9368, 0.7917], ["Ga", 0.6043, 0.4324, 0.4088], ["Ga", 0.3572, 0.0938, 0.6506], ["Ga", 0.0954, 0.3091, 0.3092], ["Si", 0.8096, 0.0956, 0.7706], ["O", 0.9205, 0.8346, 0.5255], ["Ga", 0.9025, 0.497, 0.577], ["O", 0.7624, 0.2072, 0.3477], ["O", 0.2524, 0.0313, 0.2996], ["Ga", 0.593, 0.6563, 0.3864], ["Ga", 0.2996, 0.9005, 0.4736], ["Ga", 0.9622, 0.9083, 0.6569], ["Ga", 0.7696, 0.7767, 0.5555], ["Ga", 0.702, 0.4586, 0.8593], ["Ga", 0.0709, 0.4889, 0.3877], ["Ga", 0.8726, 0.3306, 0.3009], ["Ga", 0.3132, 0.4724, 0.5474], ["O", 0.2166, 0.1411, 0.3868], ["O", 0.851, 0.5925, 0.6972], ["O", 0.3259, 0.4708, 0.8486], ["O", 0.2827, 0.5771, 0.5995], ["O", 0.3622, 0.0383, 0.894], ["Ga", 0.82, 0.2164, 0.5492], ["O", 0.8705, 0.5437, 0.458], ["O", 0.0845, 0.99, 0.7133], ["O", 0.487, 0.1394, 0.2582], ["O", 0.3146, 0.1723, 0.4892], ["Ga", 0.5291, 0.3321, 0.7456], ["O", 0.6387, 0.6344, 0.6504], ["O", 0.9983, 0.0173, 0.4343], ["Ga", 0.3557, 0.1168, 0.4113], ["O", 0.5759, 0.3788, 0.6722], ["Ga", 0.1115, 0.1881, 0.4195], ["Ga", 0.4039, 0.379, 0.8544], ["Ga", 0.8545, 0.9159, 0.3943], ["O", 0.4596, 0.5817, 0.343], ["Si", 0.9443, 0.6448, 0.4099], ["O", 0.8927, 0.1751, 0.7198], ["O", 0.3394, 0.5113, 0.7483], ["Ga", 0.8306, 0.8057, 0.295], ["Ga", 0.2336, 0.0005, 0.8519], ["Ga", 0.6456, 0.2578, 0.3492], ["Ga", 0.4408, 0.4473, 0.3012], ["Ga", 0.1309, 0.6145, 0.7594], ["O", 0.1647, 0.2431, 0.7401], ["Ga", 0.3474, 0.7296, 0.5653], ["O", 0.9877, 0.5101, 0.6372], ["O", 0.425, 0.8686, 0.7405], ["O", 0.626, 0.5748, 0.4399], ["O", 0.3746, 0.431, 0.6684], ["O", 0.8168, 0.9264, 0.26], ["Ga", 0.3211, 0.8087, 0.6768], ["O", 0.8294, 0.855, 0.7075], ["Ga", 0.5939, 0.0595, 0.4851], ["H", 0.5317, 0.47, 0.2227], ["H", 0.5006, 0.1787, 0.2254], ["H", 0.2801, 0.2485, 0.2397], ["H", 0.1387, 0.1686, 0.2412], ["H", 0.1194, 0.825, 0.9126], ["H", 0.3991, 0.127, 0.9015], ["H", 0.2484, 0.217, 0.8987], ["H", 0.0228, 0.5623, 0.8416]]}, "structure_after_r2scan": {"lattice_angstrom": [[12.271, 0.0, 0.0], [-6.135, 10.627, 0.0], [0.0, 0.0, 26.396]], "sites_fractional": [["Mo", 0.2158, 0.7053, 0.061], ["Te", 0.8806, 0.3719, 0.9914], ["Te", 0.8809, 0.3718, 0.1288], ["Mo", 0.3787, 0.0362, 0.0606], ["Te", 0.0468, 0.7038, 0.9941], ["Te", 0.0458, 0.7046, 0.1282], ["Mo", 0.2151, 0.2067, 0.0601], ["Te", 0.8798, 0.8707, 0.9915], ["Te", 0.8794, 0.8719, 0.1291], ["Mo", 0.3802, 0.541, 0.0604], ["Te", 0.0473, 0.2062, 0.9921], ["Te", 0.0452, 0.2046, 0.1268], ["Mo", 0.5476, 0.8743, 0.0604], ["Te", 0.2145, 0.5405, 0.9917], ["Te", 0.2139, 0.5386, 0.1294], ["Mo", 0.5485, 0.3751, 0.0598], ["Te", 0.214, 0.0387, 0.9935], ["Te", 0.2133, 0.0392, 0.1286], ["Mo", 0.7148, 0.7047, 0.0602], ["Te", 0.3821, 0.3766, 0.9924], ["Te", 0.3815, 0.3736, 0.1274], ["Mo", 0.8781, 0.0364, 0.0595], ["Te", 0.5478, 0.707, 0.9925], ["Te", 0.5484, 0.7071, 0.1286], ["Mo", 0.7168, 0.2053, 0.06], ["Te", 0.38, 0.8715, 0.9921], ["Te", 0.381, 0.8723, 0.1295], ["Mo", 0.877, 0.5355, 0.0603], ["Te", 0.547, 0.2051, 0.9931], ["Te", 0.548, 0.2061, 0.1266], ["Mo", 0.0456, 0.8728, 0.0607], ["Te", 0.7132, 0.5381, 0.9913], ["Te", 0.7136, 0.5387, 0.1292], ["Mo", 0.0476, 0.3746, 0.0599], ["Te", 0.7132, 0.0384, 0.9912], ["Te", 0.715, 0.039, 0.1288], ["Ga", 0.8895, 0.6692, 0.5093], ["O", 0.5388, 0.1289, 0.6403], ["Ga", 0.0178, 0.6943, 0.6673], ["O", 0.744, 0.4308, 0.603], ["Ga", 0.4077, 0.9861, 0.7645], ["O", 0.6814, 0.3192, 0.8726], ["Ga", 0.714, 0.5478, 0.6402], ["O", 0.7454, 0.8797, 0.4549], ["O", 0.6707, 0.3239, 0.4168], ["O", 0.4124, 0.3125, 0.794], ["O", 0.6775, 0.9853, 0.7565], ["O", 0.543, 0.8842, 0.4957], ["O", 0.2529, 0.4274, 0.3011], ["O", 0.6341, 0.0901, 0.5529], ["O", 0.7511, 0.1644, 0.4653], ["O", 0.8017, 0.2068, 0.8019], ["Ga", 0.1576, 0.5599, 0.6468], ["Ga", 0.2783, 0.1891, 0.7596], ["Ga", 0.0273, 0.1046, 0.7205], ["O", 0.929, 0.3613, 0.4233], ["O", 0.4631, 0.4888, 0.5753], ["O", 0.5919, 0.4703, 0.3464], ["O", 0.5096, 0.7089, 0.4319], ["O", 0.8156, 0.2412, 0.6189], ["O", 0.9118, 0.0548, 0.7754], ["Ga", 0.6715, 0.2373, 0.8135], ["O", 0.3556, 0.41, 0.488], ["O", 0.3388, 0.6144, 0.5153], ["O", 0.6877, 0.4085, 0.7806], ["Ga", 0.8462, 0.8745, 0.7729], ["O", 0.9647, 0.7614, 0.4445], ["O", 0.8609, 0.3661, 0.5274], ["O", 0.8409, 0.5823, 0.3681], ["Ga", 0.8224, 0.4801, 0.7359], ["Ga", 0.1203, 0.0357, 0.3346], ["O", 0.9247, 0.2233, 0.2758], ["O", 0.2442, 0.9259, 0.4062], ["Ga", 0.0349, 0.9401, 0.4885], ["Ga", 0.2283, 0.3974, 0.7069], ["Ga", 0.5027, 0.5822, 0.7004], ["Ga", 0.3383, 0.6426, 0.4484], ["O", 0.3316, 0.9607, 0.6987], ["O", 0.6054, 0.7169, 0.5243], ["Si", 0.6064, 0.8049, 0.476], ["Ga", 0.4384, 0.3736, 0.6255], ["Ga", 0.2364, 0.7806, 0.3786], ["Ga", 0.9326, 0.3579, 0.6923], ["Ga", 0.1208, 0.9037, 0.7574], ["O", 0.4335, 0.842, 0.622], ["O", 0.3704, 0.272, 0.2983], ["O", 0.3094, 0.7722, 0.4388], ["Ga", 0.5683, 0.0033, 0.6143], ["O", 0.0846, 0.745, 0.731], ["O", 0.1744, 0.7327, 0.6329], ["O", 0.2034, 0.2237, 0.2168], ["O", 0.215, 0.5995, 0.8124], ["O", 0.2301, 0.5256, 0.4024], ["O", 0.7401, 0.3706, 0.3013], ["O", 0.0674, 0.6378, 0.3984], ["O", 0.0444, 0.2594, 0.3821], ["O", 0.1719, 0.0632, 0.8006], ["Si", 0.4038, 0.3097, 0.4821], ["Ga", 0.8565, 0.114, 0.6368], ["O", 0.5485, 0.7487, 0.7041], ["O", 0.0966, 0.3938, 0.6749], ["Ga", 0.3033, 0.5781, 0.335], ["O", 0.066, 0.1352, 0.3016], ["Ga", 0.7451, 0.5284, 0.3102], ["O", 0.0034, 0.8054, 0.6238], ["Ga", 0.8612, 0.1872, 0.402], ["Si", 0.384, 0.1491, 0.2994], ["Ga", 0.8056, 0.3623, 0.4608], ["O", 0.9616, 0.831, 0.7922], ["O", 0.2857, 0.7155, 0.3285], ["O", 0.0365, 0.6465, 0.8269], ["Ga", 0.5749, 0.5347, 0.5184], ["O", 0.3884, 0.2064, 0.7093], ["O", 0.36, 0.213, 0.6063], ["Ga", 0.6919, 0.8236, 0.6631], ["O", 0.2967, 0.217, 0.8863], ["O", 0.5766, 0.5407, 0.7524], ["O", 0.8345, 0.0398, 0.3685], ["O", 0.8007, 0.6314, 0.8621], ["O", 0.7661, 0.3295, 0.7012], ["O", 0.6948, 0.7936, 0.8027], ["O", 0.4684, 0.6795, 0.8148], ["O", 0.8084, 0.6598, 0.269], ["O", 0.9205, 0.1495, 0.5618], ["O", 0.0293, 0.4344, 0.323], ["O", 0.2776, 0.8108, 0.538], ["O", 0.2549, 0.9848, 0.6032], ["Ga", 0.5928, 0.6255, 0.8145], ["O", 0.1642, 0.9189, 0.5119], ["Ga", 0.9609, 0.7378, 0.8467], ["O", 0.0871, 0.0757, 0.5465], ["Ga", 0.5547, 0.8222, 0.7675], ["O", 0.0869, 0.8804, 0.8823], ["O", 0.7356, 0.6082, 0.5518], ["O", 0.5202, 0.5149, 0.2469], ["O", 0.4645, 0.1504, 0.3522], ["O", 0.4409, 0.0495, 0.4639], ["O", 0.4314, 0.2918, 0.4222], ["O", 0.9982, 0.6476, 0.5513], ["O", 0.1727, 0.3175, 0.5729], ["Si", 0.3206, 0.561, 0.8083], ["Ga", 0.8866, 0.0618, 0.2987], ["Ga", 0.1488, 0.8186, 0.5773], ["O", 0.9871, 0.0863, 0.6524], ["O", 0.5283, 0.1418, 0.7799], ["Ga", 0.248, 0.0947, 0.5581], ["O", 0.0748, 0.2402, 0.4826], ["O", 0.6924, 0.9806, 0.644], ["O", 0.7312, 0.7653, 0.3609], ["O", 0.9643, 0.8972, 0.345], ["Ga", 0.6849, 0.282, 0.6404], ["O", 0.9729, 0.4823, 0.7453], ["O", 0.5438, 0.3706, 0.5071], ["O", 0.5561, 0.4965, 0.8608], ["O", 0.8104, 0.8749, 0.6097], ["Si", 0.0673, 0.1992, 0.541], ["O", 0.2302, 0.6443, 0.707], ["O", 0.2535, 0.9134, 0.7983], ["Ga", 0.5982, 0.4229, 0.4139], ["Ga", 0.3686, 0.0948, 0.6542], ["Ga", 0.09, 0.3016, 0.3119], ["Si", 0.8093, 0.109, 0.7636], ["O", 0.9056, 0.8247, 0.5251], ["Ga", 0.9052, 0.4873, 0.5776], ["O", 0.7568, 0.1994, 0.3513], ["O", 0.2467, 0.0252, 0.3026], ["Ga", 0.5875, 0.6426, 0.388], ["Ga", 0.2888, 0.8923, 0.476], ["Ga", 0.9592, 0.9158, 0.651], ["Ga", 0.7585, 0.7729, 0.5568], ["Ga", 0.6935, 0.4655, 0.8558], ["Ga", 0.0645, 0.4808, 0.3898], ["Ga", 0.8653, 0.3226, 0.3036], ["Ga", 0.3072, 0.4658, 0.5503], ["O", 0.21, 0.1325, 0.3917], ["O", 0.8437, 0.6006, 0.6885], ["O", 0.3017, 0.4558, 0.8496], ["O", 0.2785, 0.5752, 0.6032], ["O", 0.3819, 0.0429, 0.8856], ["Ga", 0.807, 0.2016, 0.5447], ["O", 0.8603, 0.5367, 0.4622], ["O", 0.0861, 0.9894, 0.7068], ["O", 0.478, 0.144, 0.2574], ["O", 0.3059, 0.1644, 0.4951], ["Ga", 0.5333, 0.3643, 0.7415], ["O", 0.6362, 0.6426, 0.648], ["O", 0.9921, 0.0106, 0.4389], ["Ga", 0.3503, 0.1076, 0.4121], ["O", 0.5777, 0.3966, 0.6685], ["Ga", 0.1055, 0.1812, 0.4241], ["Ga", 0.3856, 0.3705, 0.8547], ["Ga", 0.8498, 0.9081, 0.398], ["O", 0.454, 0.5786, 0.3446], ["Si", 0.9351, 0.6364, 0.4135], ["O", 0.8816, 0.1857, 0.7103], ["O", 0.3341, 0.5163, 0.7513], ["Ga", 0.827, 0.799, 0.2989], ["Ga", 0.2439, 0.0152, 0.8519], ["Ga", 0.6397, 0.2495, 0.3523], ["Ga", 0.4347, 0.4423, 0.3043], ["Ga", 0.1241, 0.6303, 0.765], ["O", 0.1703, 0.2464, 0.7384], ["Ga", 0.3445, 0.7249, 0.5676], ["O", 0.9838, 0.5052, 0.6398], ["O", 0.4237, 0.8491, 0.7494], ["O", 0.6203, 0.5664, 0.4444], ["O", 0.3721, 0.4388, 0.6705], ["O", 0.8134, 0.9189, 0.2641], ["Ga", 0.33, 0.8099, 0.6835], ["O", 0.8313, 0.8602, 0.7039], ["Ga", 0.5822, 0.0474, 0.4851], ["H", 0.4914, 0.4562, 0.2193], ["H", 0.4745, 0.1652, 0.2224], ["H", 0.2649, 0.2545, 0.2443], ["H", 0.1309, 0.1556, 0.2337], ["H", 0.1004, 0.8604, 0.9165], ["H", 0.4235, 0.1267, 0.8997], ["H", 0.227, 0.2121, 0.9053], ["H", 0.073, 0.6207, 0.8535]]}, "definitions": "The barrier for holes is the channel's valence edge less the insulator's, and that for electrons is the insulator's conduction edge less the channel's. By our own rule, the glass's valence edge passes over one filled level for every 20 anions, which in oxides usually puts it 0.2 to 0.7 eV under the highest, and with nitrogen can put it further. Its conduction edge passes over up to as many empty levels that are spread over fewer than ten atoms.", "run_times": ["r²SCAN and HSE06 on the channel in our DFT code, 2 runs (3 to 12 atoms): 17 to 235 s each on 16 vCPUs (AMD EPYC, Intel Xeon).", "melt, quench and vibrations of the glass with PET-MAD, 6 runs (125 atoms): 2,671 to 3,158 s each on 4 vCPUs (AMD EPYC).", "r²SCAN relaxation of the glass in our DFT code, 6 runs (125 atoms): 157 to 601 s each on 16 vCPUs (AMD EPYC, Intel Xeon).", "levels of the glass in our DFT code, once with HSE06 and twice with dielectric-dependent PBE0, 6 runs (125 atoms): 372 to 672 s each on 16 vCPUs (AMD EPYC).", "melt and quench of the film with PET-MAD, 16 runs (183 atoms): 2,686 to 5,617 s each on 4 vCPUs (AMD EPYC).", "relaxation of the sheet on the film with PET-MAD and D3, 16 runs (219 atoms): 542 to 863 s each on 4 vCPUs (AMD EPYC).", "r²SCAN+rVV10 relaxation of the stack in our DFT code, 16 runs (219 atoms): 113 to 386 s each on 16 vCPUs (AMD EPYC, Intel Xeon)."]}